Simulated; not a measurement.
{"formula": "Na2TlLaCl6", "space_group": "R3", "property": "effective masses", "method": {"name": "r²SCAN+rVV10 without spin–orbit coupling or phonons, as the bare bands' conductivity masses, averaged over each edge's carriers at 300 K", "program": "The DFT code and BoltzTraP2 26.3.1"}, "notes": ["A carrier's mass is the harmonic mean over directions.", "The distance to the next band is the least at one k-point, among the states within 0.1 eV of the edge.", "A density-of-states mass gives the effective density of states at 300 K, and can lie under the conductivity mass where a band isn't parabolic.", "Spin–orbit coupling on its heavy atoms can change the masses markedly.", "Values are capped at 50 mₑ. A heavier mass is only rough, and the interpolation's noise can make it far too light.", "Coordinates of k are in the reciprocal axes of the conventional cell.", "The remaining notes are on the crystal's structure and ground state.", "Without spin–orbit coupling, the gap in r²SCAN+rVV10 of a halide of Tl or Pb is typically about 10% too narrow.", "With spin–orbit coupling a gap in r²SCAN+rVV10 is usually too narrow, so it needn't be nearer the real one than the gap without."], "caution": "Some of these results are doubtful; see the notes after them.", "values": {"electron_mass_mₑ": "over 50", "electron_masses_by_direction_mₑ": {"in the ab plane": "over 50", "along c": "over 50"}, "electron_density_of_states_mass_mₑ": 42, "effective_density_of_conduction_states_at_300_K_per_cm3": 6.9e+21, "conduction_bottom_at": "zone-boundary point k = (0.5, 0, 0.5)", "distance_to_the_next_conduction_band_eV": 0.01, "hole_mass_mₑ": 4.8, "hole_masses_by_direction_mₑ": {"in the ab plane": 4.5, "along c": 5.6}, "hole_density_of_states_mass_mₑ": 5.2, "effective_density_of_valence_states_at_300_K_per_cm3": 3e+20, "valence_top_at": "zone-boundary point k = (0, 0, 1.5)", "distance_to_the_next_valence_band_eV": 0.77}, "structure": {"cell": {"a": 7.224, "c": 18.984}, "sites": [["Na", "3a", 0, 0, 0], ["Na", "3a", 0, 0, 0.488], ["Tl", "3a", 0, 0, 0.2116], ["La", "3a", 0, 0, 0.6897], ["Cl", "9b", 0.0124, 0.3559, 0.753], ["Cl", "9b", 0.0183, 0.5967, 0.2563]], "relaxed_in": "r²SCAN+rVV10", "starting_structure": "a calculated one from the Alexandria database"}, "ground_state": {"method": "r²SCAN+rVV10", "program": "dft", "energy_above_hull_meV_per_atom": 71, "magnetic_order": "none"}, "notes_on_the_results": {"notes": ["The conduction band comes within 0.02 eV of its bottom at the zone-boundary point k = (0, 0, 1.5) too.", "Electrons, whose edge lies at the zone-boundary point k = (0.5, 0, 0.5): 320 mₑ in the ab plane and 330 along c, with a harmonic mean of 330. Their band comes within 0.02 eV of that edge at the zone-boundary point k = (0, 0, 1.5), where the gap counts as direct. Their density-of-states mass, with all bands and valleys, is 42.2 mₑ. At the edge's own wavevector, the next band lies 0.07 eV higher. Among the states within 0.1 eV of the edge, that vertical distance falls to about 0.01 eV."], "on_the_method": {"known_error": "We have no test on bands as narrow as its electrons' and holes', whose masses depend strongly on the functional, and whose real carriers often hop as small polarons."}}, "run_times": {"this_property": ["r²SCAN+rVV10 single point with band energies (10 atoms, 50 k-points, bands at 40 k-points): 17 s on 4 vCPUs (Intel Xeon).", "r²SCAN+rVV10 single point with band energies, 3 runs (10 atoms, 50 k-points): from 24 s (bands at 238 k-points) to 59 s (bands at 320 k-points) on 16 vCPUs (Intel Xeon), summing to 2.0 min.", "BoltzTraP2, band interpolation and Boltzmann transport (10 atoms, 8 bands, 238 irreducible k-points): 3 s on 4 vCPUs (AMD EPYC).", "Together these used 34 vCPU-minutes."]}}